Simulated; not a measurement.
{"material": "amorphous Ta₀.₉Hf₀.₁O₂.₄₅ on Si₃Ge", "family": "amorphous insulators on silicon, germanium and other cubic channels", "design": {"channel": "Si3Ge", "host": "Ta", "guest": "Hf", "share": 0.1, "nitrogen": 0}, "what": "one periodic stack of amorphous Ta₀.₉Hf₀.₁O₂.₄₅ and Si₃Ge(001), with two interfaces", "formula": "Hf3Ta28Ge24O92Si64", "method": "A stack is periodic, with two abrupt interfaces on Si₃Ge(001), and has no native oxide, interlayer, hydrogen or fixed charge. The insulator has just enough extra anions to take the electrons of the faces' cut bonds. The channel is an unstrained, ordered cell of eight atoms, and not a random alloy. The insulator was melted and quenched between the faces by the learned potential PET-MAD, with every mass set to 25 u, under restraints that keep the channel whole, its back bonds free of anions, the anions apart and the film unpolarised. Then r²SCAN relaxed it for up to about eight steps at one k-point, with the channel's inner planes held, and lined up the two sides by the potentials at their atoms. The insulator's edges are medians over 6 cells of the glass alone, which PET-MAD quenched and r²SCAN relaxed. They are from PBE0 with 1/ε∞ of exact exchange, in one snapshot of PET-MAD's zero-point and 300 K vibrations. The channel's edges are HSE06's at r²SCAN's lattice, with the valence edge raised as spin–orbit coupling raises r²SCAN's. The code is our DFT code, but for the channel's lattice and spin–orbit shift and the glass's ε∞, which are VASP's.", "check_against_measurements": {"summary": "This method failed its check, against internal photoemission from one group on 12 channels and photoemission from seven groups on silicon. Between channels, a change in the insulator's conduction edge over the channel's valence edge was 0.68 eV off (root mean square), where 0.5 was allowed and predicting no change gives 0.70. A change of insulator was 0.69 eV off for electrons, against 0.64, and 0.87 for holes, against 0.92. Without silica, both were about twice as far off as predicting no change. Against internal photoemission, the conduction edges of insulators other than silica lay 0.5 eV too low on silicon, on average, and 0.5 eV too high on germanium. Barriers for holes were 0.7 eV too high on average, and Al₂O₃'s and HfO₂'s on silicon 0.9 to 2.3 eV too high. Nine of the alloy channels weren't compared, SiGe among them. The channel's gap, which the barrier for electrons subtracts, is unchecked, as are the density, the permittivity and the bonds.", "properties": {}}, "caveats": ["The potential feels no long-range field, and it sets where the ions near the interface end up, and so the interface's dipole. Melting eight pairs again in r²SCAN moved their mean barriers by up to 0.7 eV, and the standard errors leave that out.", "A stack has a gap if r²SCAN gives it over 0.3 eV at its one k-point. The others are averaged in, and the mean is unsound if they are the majority.", "By our own rule, a cell is partly crystallised if its cations' strongest Bragg peak is over half a perfect crystal's. Glassy ones have 0.15 to 0.4 of it, and some lie between.", "The hybrid's gaps of these glasses can miss those of real films by about 2 eV either way. Silica's is 9.9 eV against a measured 8.9 (Afanas'ev and Stesmans, 2000)."], "against_photoemission": "This very pair wasn't compared. In the check's Ta₂O₅ on Si, the barrier for holes is 0.53 eV above one group's measured value. This design may miss by another amount.", "this_stack": {"electron_barrier_ev": 0.841, "hole_barrier_ev": 3.872, "r2scan_gap_at_one_k_point_ev": 0.842}, "mean_of_all_stacks": {"electron_barrier_ev": 0.896, "hole_barrier_ev": 3.814, "percent_with_a_gap": 100.0}, "partly_crystallised": false, "strongest_bragg_peak_of_the_cations": 0.272, "mean_atom_of_the_channel_faces": {"bonds_to_insulator_anions": 2.125, "bonds_to_insulator_cations": 0.0, "bonds_along_the_face": 0.0, "share_with_under_four_bonds": 0.0}, "largest_force_left_ev_angstrom": 0.125, "quench_ps": 13.8, "structure_from_learned_potential": {"lattice_angstrom": [[10.99, 0.0, 0.0], [0.0, 10.99, 0.0], [0.0, 0.0, 31.733]], "sites_fractional": [["Si", 0.0327, 0.0122, 0.4307], ["Si", 0.2205, 0.2311, 0.4325], ["Si", 0.9784, 0.4617, 0.4371], ["Si", 0.276, 0.7477, 0.4309], ["Si", 0.5374, 0.0499, 0.4314], ["Si", 0.7654, 0.248, 0.4393], ["Si", 0.5092, 0.5225, 0.4299], ["Si", 0.7127, 0.7245, 0.4394], ["Ge", 0.1167, 0.3711, 0.388], ["Si", 0.3779, 0.1365, 0.3913], ["Ge", 0.1354, 0.8669, 0.3897], ["Si", 0.387, 0.6315, 0.3834], ["Ge", 0.6301, 0.3714, 0.395], ["Si", 0.8829, 0.1247, 0.3924], ["Ge", 0.6229, 0.8769, 0.394], ["Si", 0.8762, 0.6255, 0.3983], ["Si", 0.9968, 0.2458, 0.3451], ["Ge", 0.2567, 0.003, 0.3468], ["Si", 0.9971, 0.7462, 0.3493], ["Ge", 0.2504, 0.5004, 0.3461], ["Si", 0.5026, 0.2564, 0.3474], ["Ge", 0.7548, 0.0, 0.3484], ["Si", 0.5071, 0.7589, 0.3443], ["Ge", 0.7526, 0.5029, 0.3495], ["Si", 0.1236, 0.1264, 0.303], ["Si", 0.3764, 0.3736, 0.303], ["Si", 0.1236, 0.6264, 0.303], ["Si", 0.3764, 0.8736, 0.303], ["Si", 0.6236, 0.1264, 0.303], ["Si", 0.8764, 0.3736, 0.303], ["Si", 0.6236, 0.6264, 0.303], ["Si", 0.8764, 0.8736, 0.303], ["Si", 0.9986, 0.0014, 0.2607], ["Si", 0.2514, 0.2486, 0.2607], ["Si", 0.9986, 0.5014, 0.2607], ["Si", 0.2514, 0.7486, 0.2607], ["Si", 0.4986, 0.0014, 0.2607], ["Si", 0.7514, 0.2486, 0.2607], ["Si", 0.4986, 0.5014, 0.2607], ["Si", 0.7514, 0.7486, 0.2607], ["Ge", 0.1236, 0.3736, 0.2174], ["Si", 0.3764, 0.1264, 0.2174], ["Ge", 0.1236, 0.8736, 0.2174], ["Si", 0.3764, 0.6264, 0.2174], ["Ge", 0.6236, 0.3736, 0.2174], ["Si", 0.8764, 0.1264, 0.2174], ["Ge", 0.6236, 0.8736, 0.2174], ["Si", 0.8764, 0.6264, 0.2174], ["Si", 0.9986, 0.2486, 0.1732], ["Ge", 0.2514, 0.0014, 0.1732], ["Si", 0.9986, 0.7486, 0.1732], ["Ge", 0.2514, 0.5014, 0.1732], ["Si", 0.4986, 0.2486, 0.1732], ["Ge", 0.7514, 0.0014, 0.1732], ["Si", 0.4986, 0.7486, 0.1732], ["Ge", 0.7514, 0.5014, 0.1732], ["Si", 0.1236, 0.1264, 0.1299], ["Si", 0.3764, 0.3736, 0.1299], ["Si", 0.1236, 0.6264, 0.1299], ["Si", 0.3764, 0.8736, 0.1299], ["Si", 0.6236, 0.1264, 0.1299], ["Si", 0.8764, 0.3736, 0.1299], ["Si", 0.6236, 0.6264, 0.1299], ["Si", 0.8764, 0.8736, 0.1299], ["Si", 0.0038, 0.0031, 0.0861], ["Si", 0.2463, 0.2562, 0.086], ["Si", 0.0025, 0.5004, 0.0856], ["Si", 0.247, 0.7473, 0.084], ["Si", 0.4915, 0.0064, 0.0903], ["Si", 0.7542, 0.2511, 0.088], ["Si", 0.4974, 0.502, 0.0855], ["Si", 0.7509, 0.7422, 0.0898], ["Ge", 0.1014, 0.3546, 0.0396], ["Si", 0.3751, 0.1303, 0.0445], ["Ge", 0.1098, 0.8695, 0.0387], ["Si", 0.3721, 0.6203, 0.0395], ["Ge", 0.6222, 0.3669, 0.0438], ["Si", 0.8897, 0.1411, 0.0443], ["Ge", 0.6066, 0.8603, 0.0544], ["Si", 0.8745, 0.6295, 0.0437], ["Si", 0.9004, 0.2251, 0.9746], ["Ge", 0.2646, 0.9887, 0.0004], ["Si", 0.9395, 0.7854, 0.997], ["Ge", 0.2433, 0.4821, 0.995], ["Si", 0.5405, 0.202, 0.0036], ["Ge", 0.7469, 0.993, 0.0219], ["Si", 0.4744, 0.7787, 0.0025], ["Ge", 0.7681, 0.4809, 0.0002], ["O", 0.9447, 0.9255, 0.651], ["O", 0.9893, 0.3915, 0.6496], ["Ta", 0.419, 0.3193, 0.9142], ["Ta", 0.1261, 0.1315, 0.9105], ["O", 0.2902, 0.2254, 0.8891], ["O", 0.9962, 0.9296, 0.4728], ["O", 0.2669, 0.0565, 0.6519], ["O", 0.0917, 0.5429, 0.789], ["O", 0.61, 0.6182, 0.4503], ["Ta", 0.6119, 0.8275, 0.9115], ["O", 0.7371, 0.0433, 0.5625], ["O", 0.6719, 0.9497, 0.7441], ["O", 0.5791, 0.4028, 0.8234], ["O", 0.9531, 0.6925, 0.6294], ["O", 0.6932, 0.8778, 0.8198], ["Ta", 0.0028, 0.2494, 0.6187], ["O", 0.873, 0.3697, 0.9793], ["O", 0.8847, 0.1192, 0.6119], ["O", 0.1645, 0.5763, 0.8649], ["O", 0.5696, 0.5838, 0.5558], ["Ta", 0.2314, 0.2056, 0.8244], ["O", 0.1431, 0.1682, 0.7756], ["Ta", 0.7602, 0.0192, 0.7962], ["O", 0.7657, 0.7902, 0.8993], ["O", 0.2645, 0.6916, 0.7387], ["O", 0.8696, 0.3666, 0.4449], ["O", 0.4582, 0.467, 0.891], ["O", 0.4528, 0.8346, 0.6917], ["O", 0.7529, 0.3279, 0.8909], ["O", 0.0646, 0.4756, 0.4797], ["O", 0.884, 0.0848, 0.7584], ["O", 0.3911, 0.1978, 0.8019], ["O", 0.0956, 0.9893, 0.7227], ["Ta", 0.6658, 0.7218, 0.541], ["O", 0.1799, 0.0484, 0.8512], ["O", 0.8187, 0.6245, 0.5464], ["O", 0.6505, 0.1393, 0.4363], ["Ta", 0.8431, 0.1675, 0.5435], ["Ta", 0.3984, 0.9255, 0.5123], ["O", 0.0147, 0.0056, 0.9016], ["Ta", 0.8035, 0.4833, 0.8963], ["O", 0.781, 0.2177, 0.4923], ["Ta", 0.9677, 0.6686, 0.5698], ["O", 0.4101, 0.4872, 0.4665], ["O", 0.9759, 0.7205, 0.9534], ["O", 0.9157, 0.4307, 0.8222], ["Hf", 0.5233, 0.5757, 0.8426], ["O", 0.906, 0.3092, 0.5712], ["Hf", 0.9133, 0.5043, 0.7589], ["O", 0.6929, 0.9408, 0.6535], ["O", 0.0406, 0.1597, 0.672], ["O", 0.5814, 0.6191, 0.7825], ["Hf", 0.8184, 0.7513, 0.8345], ["O", 0.7518, 0.4732, 0.7312], ["O", 0.2213, 0.954, 0.5169], ["Ta", 0.6198, 0.8587, 0.6989], ["Ta", 0.2531, 0.0791, 0.5956], ["Ta", 0.0573, 0.9191, 0.5284], ["O", 0.0568, 0.5355, 0.5865], ["Ta", 0.0173, 0.1626, 0.7346], ["O", 0.9856, 0.0868, 0.5328], ["Ta", 0.0676, 0.8961, 0.8551], ["O", 0.2837, 0.5202, 0.5419], ["O", 0.6271, 0.0842, 0.9979], ["O", 0.976, 0.3232, 0.7405], ["O", 0.5675, 0.7526, 0.9633], ["O", 0.3776, 0.878, 0.9848], ["Ta", 0.0966, 0.6655, 0.9133], ["Ta", 0.0447, 0.5579, 0.6528], ["Ta", 0.5994, 0.548, 0.7315], ["O", 0.2499, 0.31, 0.4753], ["O", 0.5212, 0.7393, 0.8732], ["Ta", 0.0712, 0.4367, 0.845], ["O", 0.8593, 0.6607, 0.7848], ["O", 0.607, 0.9991, 0.9116], ["O", 0.3851, 0.6777, 0.6203], ["O", 0.837, 0.8899, 0.9884], ["O", 0.3557, 0.8339, 0.4628], ["O", 0.9877, 0.5779, 0.7068], ["O", 0.3616, 0.6052, 0.8164], ["O", 0.5053, 0.8093, 0.533], ["O", 0.9808, 0.7396, 0.8664], ["O", 0.9775, 0.5003, 0.8994], ["O", 0.1982, 0.8146, 0.6667], ["O", 0.7365, 0.5366, 0.9471], ["O", 0.7061, 0.8108, 0.5872], ["O", 0.1296, 0.9676, 0.5924], ["O", 0.187, 0.5864, 0.9557], ["O", 0.526, 0.3797, 0.7407], ["Ta", 0.2185, 0.6599, 0.7934], ["O", 0.1692, 0.8133, 0.901], ["Ta", 0.3337, 0.6934, 0.68], ["O", 0.3265, 0.3798, 0.9607], ["O", 0.7302, 0.7783, 0.4877], ["Ta", 0.4153, 0.5513, 0.5818], ["O", 0.4303, 0.4167, 0.6093], ["O", 0.1695, 0.8134, 0.8135], ["O", 0.6538, 0.1596, 0.7838], ["O", 0.0318, 0.2157, 0.9509], ["O", 0.9239, 0.864, 0.5687], ["Ta", 0.109, 0.9564, 0.6671], ["Ta", 0.2422, 0.4845, 0.4863], ["O", 0.489, 0.0334, 0.481], ["O", 0.5363, 0.2222, 0.8781], ["O", 0.0767, 0.2644, 0.8655], ["Ta", 0.8152, 0.9485, 0.6095], ["O", 0.4575, 0.5843, 0.6972], ["O", 0.228, 0.058, 0.9507], ["O", 0.9212, 0.923, 0.8215], ["O", 0.2195, 0.6395, 0.4603], ["O", 0.2097, 0.5709, 0.6632], ["O", 0.6711, 0.7006, 0.7046], ["O", 0.801, 0.1566, 0.9449], ["O", 0.3911, 0.0298, 0.5652], ["O", 0.1588, 0.2268, 0.593], ["Ta", 0.6836, 0.1562, 0.8987], ["O", 0.1297, 0.1185, 0.446], ["Ta", 0.5378, 0.2816, 0.7881], ["O", 0.0811, 0.7452, 0.5321], ["O", 0.7641, 0.0995, 0.8517], ["O", 0.2224, 0.3746, 0.8194], ["O", 0.5339, 0.2521, 0.9551], ["O", 0.7235, 0.5864, 0.8578]]}, "structure_after_r2scan": {"lattice_angstrom": [[10.99, 0.0, 0.0], [0.0, 10.99, 0.0], [0.0, 0.0, 31.733]], "sites_fractional": [["Si", 0.0343, 0.0123, 0.43], ["Si", 0.2211, 0.2298, 0.4313], ["Si", 0.9744, 0.4583, 0.4366], ["Si", 0.267, 0.7482, 0.4314], ["Si", 0.5337, 0.0468, 0.4295], ["Si", 0.7609, 0.2466, 0.4385], ["Si", 0.5055, 0.5239, 0.4289], ["Si", 0.7114, 0.7213, 0.4384], ["Ge", 0.1159, 0.371, 0.3879], ["Si", 0.3767, 0.136, 0.3904], ["Ge", 0.1313, 0.8656, 0.3888], ["Si", 0.3853, 0.6369, 0.3842], ["Ge", 0.6256, 0.3714, 0.3953], ["Si", 0.8822, 0.1243, 0.3932], ["Ge", 0.6213, 0.8741, 0.3939], ["Si", 0.8753, 0.624, 0.3989], ["Si", 0.9959, 0.2443, 0.345], ["Ge", 0.2558, 0.0022, 0.3464], ["Si", 0.9943, 0.7439, 0.3485], ["Ge", 0.2509, 0.502, 0.3463], ["Si", 0.502, 0.2556, 0.3468], ["Ge", 0.7547, 0.9999, 0.3484], ["Si", 0.5066, 0.7585, 0.3437], ["Ge", 0.7511, 0.5025, 0.3495], ["Si", 0.1236, 0.1264, 0.303], ["Si", 0.3764, 0.3736, 0.303], ["Si", 0.1236, 0.6264, 0.303], ["Si", 0.3764, 0.8736, 0.303], ["Si", 0.6236, 0.1264, 0.303], ["Si", 0.8764, 0.3736, 0.303], ["Si", 0.6236, 0.6264, 0.303], ["Si", 0.8764, 0.8736, 0.303], ["Si", 0.9986, 0.0014, 0.2607], ["Si", 0.2514, 0.2486, 0.2607], ["Si", 0.9986, 0.5014, 0.2607], ["Si", 0.2514, 0.7486, 0.2607], ["Si", 0.4986, 0.0014, 0.2607], ["Si", 0.7514, 0.2486, 0.2607], ["Si", 0.4986, 0.5014, 0.2607], ["Si", 0.7514, 0.7486, 0.2607], ["Ge", 0.1236, 0.3736, 0.2174], ["Si", 0.3764, 0.1264, 0.2174], ["Ge", 0.1236, 0.8736, 0.2174], ["Si", 0.3764, 0.6264, 0.2174], ["Ge", 0.6236, 0.3736, 0.2174], ["Si", 0.8764, 0.1264, 0.2174], ["Ge", 0.6236, 0.8736, 0.2174], ["Si", 0.8764, 0.6264, 0.2174], ["Si", 0.9986, 0.2486, 0.1732], ["Ge", 0.2514, 0.0014, 0.1732], ["Si", 0.9986, 0.7486, 0.1732], ["Ge", 0.2514, 0.5014, 0.1732], ["Si", 0.4986, 0.2486, 0.1732], ["Ge", 0.7514, 0.0014, 0.1732], ["Si", 0.4986, 0.7486, 0.1732], ["Ge", 0.7514, 0.5014, 0.1732], ["Si", 0.1236, 0.1264, 0.1299], ["Si", 0.3764, 0.3736, 0.1299], ["Si", 0.1236, 0.6264, 0.1299], ["Si", 0.3764, 0.8736, 0.1299], ["Si", 0.6236, 0.1264, 0.1299], ["Si", 0.8764, 0.3736, 0.1299], ["Si", 0.6236, 0.6264, 0.1299], ["Si", 0.8764, 0.8736, 0.1299], ["Si", 0.0036, 0.0044, 0.0854], ["Si", 0.247, 0.2562, 0.0854], ["Si", 0.006, 0.4975, 0.086], ["Si", 0.2468, 0.746, 0.0842], ["Si", 0.4931, 0.0049, 0.09], ["Si", 0.7529, 0.2509, 0.0876], ["Si", 0.497, 0.5007, 0.0852], ["Si", 0.7507, 0.7413, 0.0902], ["Ge", 0.0973, 0.3485, 0.0383], ["Si", 0.3756, 0.129, 0.0437], ["Ge", 0.1095, 0.867, 0.0387], ["Si", 0.3707, 0.6181, 0.0389], ["Ge", 0.6179, 0.3623, 0.0424], ["Si", 0.8871, 0.1428, 0.0429], ["Ge", 0.6074, 0.8583, 0.0536], ["Si", 0.876, 0.6256, 0.0452], ["Si", 0.8918, 0.2254, 0.9729], ["Ge", 0.264, 0.9858, 0.0016], ["Si", 0.9408, 0.7782, 0.998], ["Ge", 0.2434, 0.4758, 0.9959], ["Si", 0.5406, 0.1948, 0.0014], ["Ge", 0.7491, 0.9886, 0.0216], ["Si", 0.472, 0.7773, 0.0034], ["Ge", 0.7651, 0.4797, 0.0031], ["O", 0.9301, 0.9157, 0.6495], ["O", 0.9842, 0.382, 0.6479], ["Ta", 0.41, 0.3111, 0.9137], ["Ta", 0.1193, 0.1225, 0.911], ["O", 0.28, 0.2197, 0.8892], ["O", 0.0039, 0.9274, 0.4724], ["O", 0.2504, 0.0391, 0.6449], ["O", 0.0793, 0.5318, 0.7868], ["O", 0.6088, 0.6153, 0.4506], ["Ta", 0.5999, 0.8261, 0.9117], ["O", 0.7201, 0.0355, 0.5632], ["O", 0.6634, 0.9395, 0.7452], ["O", 0.5838, 0.4048, 0.8262], ["O", 0.9492, 0.6858, 0.6271], ["O", 0.6841, 0.8701, 0.8209], ["Ta", 0.9935, 0.2395, 0.6168], ["O", 0.8594, 0.3722, 0.9714], ["O", 0.8713, 0.1113, 0.6108], ["O", 0.1492, 0.5722, 0.8605], ["O", 0.5598, 0.5824, 0.5537], ["Ta", 0.2165, 0.1974, 0.8233], ["O", 0.1302, 0.161, 0.7741], ["Ta", 0.7508, 0.0111, 0.7972], ["O", 0.7544, 0.7913, 0.9004], ["O", 0.2522, 0.6779, 0.7394], ["O", 0.8634, 0.3661, 0.4454], ["O", 0.4417, 0.4595, 0.89], ["O", 0.4389, 0.8226, 0.6934], ["O", 0.7308, 0.3296, 0.8939], ["O", 0.06, 0.4712, 0.4794], ["O", 0.8735, 0.0751, 0.7582], ["O", 0.3775, 0.1937, 0.8033], ["O", 0.0858, 0.9832, 0.7195], ["Ta", 0.6609, 0.7159, 0.5389], ["O", 0.1699, 0.0401, 0.8514], ["O", 0.8122, 0.6165, 0.5446], ["O", 0.6477, 0.1346, 0.4349], ["Ta", 0.8241, 0.1623, 0.5435], ["Ta", 0.3953, 0.9293, 0.5134], ["O", 0.0095, 0.9939, 0.9028], ["Ta", 0.7916, 0.4788, 0.9043], ["O", 0.7672, 0.2179, 0.4922], ["Ta", 0.9618, 0.6601, 0.5677], ["O", 0.4059, 0.487, 0.4653], ["O", 0.9764, 0.7084, 0.9545], ["O", 0.9071, 0.4081, 0.8171], ["Hf", 0.515, 0.5706, 0.8438], ["O", 0.8923, 0.3014, 0.5712], ["Hf", 0.9018, 0.4952, 0.7572], ["O", 0.6801, 0.9288, 0.6536], ["O", 0.0286, 0.1503, 0.6699], ["O", 0.5752, 0.6135, 0.7838], ["Hf", 0.8082, 0.742, 0.8366], ["O", 0.7391, 0.4665, 0.7297], ["O", 0.2136, 0.9734, 0.5273], ["Ta", 0.6071, 0.8494, 0.7001], ["Ta", 0.2389, 0.0646, 0.5878], ["Ta", 0.0443, 0.9156, 0.53], ["O", 0.0482, 0.5258, 0.5847], ["Ta", 0.005, 0.1521, 0.7326], ["O", 0.9644, 0.0798, 0.5315], ["Ta", 0.0588, 0.8865, 0.8559], ["O", 0.2795, 0.519, 0.541], ["O", 0.6279, 0.078, 0.9962], ["O", 0.9619, 0.3124, 0.737], ["O", 0.561, 0.7491, 0.9631], ["O", 0.3762, 0.8766, 0.9845], ["Ta", 0.0915, 0.6529, 0.9128], ["Ta", 0.0364, 0.5488, 0.6514], ["Ta", 0.5848, 0.5349, 0.7337], ["O", 0.25, 0.3074, 0.4745], ["O", 0.5137, 0.7347, 0.873], ["Ta", 0.0545, 0.4256, 0.8433], ["O", 0.8488, 0.6465, 0.7874], ["O", 0.5898, 0.9981, 0.9102], ["O", 0.3765, 0.671, 0.6216], ["O", 0.8411, 0.8844, 0.9882], ["O", 0.3271, 0.8376, 0.4678], ["O", 0.9742, 0.5698, 0.7048], ["O", 0.3536, 0.5953, 0.8165], ["O", 0.5044, 0.8117, 0.5303], ["O", 0.9698, 0.734, 0.8682], ["O", 0.9665, 0.4923, 0.8974], ["O", 0.1849, 0.8016, 0.6663], ["O", 0.7182, 0.5435, 0.9524], ["O", 0.6961, 0.7988, 0.5872], ["O", 0.1034, 0.9577, 0.5931], ["O", 0.1876, 0.5693, 0.9519], ["O", 0.5153, 0.371, 0.7484], ["Ta", 0.2068, 0.6473, 0.7951], ["O", 0.1642, 0.8006, 0.9], ["Ta", 0.3228, 0.6844, 0.6815], ["O", 0.3308, 0.3684, 0.9626], ["O", 0.7294, 0.7766, 0.4867], ["Ta", 0.409, 0.5482, 0.5815], ["O", 0.4308, 0.4132, 0.6081], ["O", 0.1585, 0.8028, 0.8135], ["O", 0.6429, 0.1503, 0.786], ["O", 0.0236, 0.2115, 0.9492], ["O", 0.9069, 0.8568, 0.5659], ["Ta", 0.0986, 0.9457, 0.6637], ["Ta", 0.2383, 0.4814, 0.4854], ["O", 0.4826, 0.0302, 0.479], ["O", 0.5265, 0.2201, 0.8716], ["O", 0.0665, 0.2545, 0.8645], ["Ta", 0.7999, 0.9399, 0.6092], ["O", 0.4447, 0.5711, 0.6982], ["O", 0.2214, 0.0523, 0.9511], ["O", 0.9122, 0.9144, 0.8222], ["O", 0.2105, 0.6337, 0.4577], ["O", 0.2007, 0.5595, 0.6627], ["O", 0.6554, 0.6917, 0.7053], ["O", 0.7948, 0.1542, 0.9424], ["O", 0.3959, 0.0314, 0.5657], ["O", 0.1466, 0.214, 0.5896], ["Ta", 0.6698, 0.1526, 0.8991], ["O", 0.1333, 0.1155, 0.4458], ["Ta", 0.5314, 0.2736, 0.7967], ["O", 0.0768, 0.7437, 0.5322], ["O", 0.7545, 0.0946, 0.8527], ["O", 0.2078, 0.3666, 0.8183], ["O", 0.5341, 0.2355, 0.9504], ["O", 0.7194, 0.58, 0.8633]]}, "definitions": "The barrier for holes is the channel's valence edge less the insulator's, and that for electrons is the insulator's conduction edge less the channel's. By our own rule, the glass's valence edge passes over one filled level for every 20 anions, which in oxides usually puts it 0.2 to 0.7 eV under the highest, and with nitrogen can put it further. Its conduction edge passes over up to as many empty levels that are spread over fewer than ten atoms.", "run_times": ["r²SCAN and HSE06 on the channel's crystal in our DFT code (8 atoms): 120 s on 16 vCPUs (Intel Xeon).", "melt, quench and vibrations of the glass with PET-MAD, 6 runs (100 atoms): 1,590 to 1,985 s each on 4 vCPUs (AMD EPYC).", "r²SCAN relaxation of the glass in our DFT code, 6 runs (100 atoms): 165 to 435 s each on 16 vCPUs (AMD EPYC, Intel Xeon).", "levels of the glass in our DFT code, once with HSE06 and twice with dielectric-dependent PBE0, 6 runs (100 atoms): 236 to 501 s each on 16 vCPUs (AMD EPYC).", "melt and quench of the insulator on the channel with PET-MAD, 10 runs (211 atoms): 512 to 1,858 s each on 16 vCPUs (AMD EPYC, Intel Xeon).", "r²SCAN relaxation of the stack in our DFT code, 10 runs (211 atoms): 133 to 450 s each on 16 vCPUs (AMD EPYC, Intel Xeon)."]}